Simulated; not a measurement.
{"formula": "NiMnSbO6", "space_group": "P-31c", "property": "plasma frequency and Fermi velocity", "method": {"name": "r²SCAN+U (U = 2.4 eV on Ni and 1.7 eV on Mn)", "program": "The DFT code and BoltzTraP2 26.3.1", "known_error": "In our tests on 28 metals, its plasma frequencies missed the measured ones by 13% in the median and were mostly too high, most of all in the magnets Fe and FeSn, at 1.7 and 2.6 times the measured."}, "notes": ["BoltzTraP2 interpolated the bands from 2604 irreducible k-points. The sums over the Fermi surface are at 300 K, without spin–orbit coupling. The plasma frequency is Drude's, unscreened. All electrons are taken to have one mean free path λ, which isn't calculated. Correlations that make electrons heavier are left out.", "These figures depend on the U, and this method can leave a real Mott insulator metallic.", "These are the figures of the magnetic order that is given, and can change much with that order.", "The remaining notes are on the crystal's structure and ground state.", "r²SCAN+U can choose the wrong magnetic order, or give one to a crystal that really has none."], "caution": "The crystal's structure or ground state is in some doubt; see the notes after the results.", "structure": {"cell": {"a": 5.031, "c": 8.563}, "sites": [["Ni", "2b", 0, 0, 0], ["Mn", "2c", "1/3", "2/3", 0.25], ["Sb", "2d", "2/3", "1/3", 0.25], ["O", "12i", 0.0134, 0.3553, 0.1296]], "relaxed_in": "r²SCAN+U (U = 2.4 eV on Ni and 1.7 eV on Mn)", "starting_structure": "a calculated one from the Alexandria database"}, "values": {"plasma_frequency_eV": 1.37, "rms_fermi_velocity_1e5_m_per_s": 1.36, "resistivity_times_mean_free_path_1e-16_ohm_m2": 37.7, "lowest_plasma_frequency_eV": 1.25, "highest_plasma_frequency_eV": 1.59, "resistivity_times_mean_free_path_along_best_axis_1e-16_ohm_m2": 30.0, "resistivity_times_mean_free_path_along_worst_axis_1e-16_ohm_m2": 43.3, "spin_polarisation_of_current_percent": 100}, "ground_state": {"method": "r²SCAN+U", "program": "dft", "energy_above_hull_meV_per_atom": 154, "magnetic_order": "ferrimagnetic"}, "notes_on_the_results": {"notes": ["The plasma frequency is 1.25 eV in the ab plane and 1.59 along c, with a root mean square of 1.37.", "The resistivity times λ is 43.3 × 10⁻¹⁶ Ω m² in the ab plane and 30.0 along c, with a harmonic mean of 37.7.", "The mean plasma frequency is 0.00 eV for the spin of the positive moments and 1.37 eV for the spin of the negative moments, which add in squares. In these sums the two spins have 0.00 and 0.41 states per eV and atom. With one relaxation time, the current's spin polarisation is 100%, in favour of the spin of the negative moments.", "The remaining notes are on the crystal's structure and ground state.", "The Mn ions lie on a symmetry axis and, by a rough count from the net moment, may have their d level partly filled, and no run started from a Jahn–Teller distortion that alternates from ion to ion. So r²SCAN+U could have missed a gap that needs such a distortion, or an order of the orbitals or charges.", "The crystal comes out as a metal with its U, which suits insulators: a U favours moments, and an order of charges or orbitals that would open a gap can be missed."]}, "run_times": {"this_property": ["r²SCAN+U single point with band energies, 14 runs (18 atoms, 600 k-points, spin-polarised): from 24 s (bands at 62 k-points) to 70 s (bands at 521 k-points) on 16 vCPUs (AMD EPYC), summing to 11 min.", "BoltzTraP2, band interpolation and Boltzmann transport, 5 runs (18 atoms, 8 bands): from 5 s (62 irreducible k-points) to 68 s (2,604 irreducible k-points) on 4 vCPUs (AMD EPYC), summing to 98 s.", "Together these used 3.1 vCPU-hours."]}}